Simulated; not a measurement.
{"formula": "Lu3AlO6", "space_group": "Cmc2_1", "property": "point defect", "of": {"defect": "Mg on Al's site"}, "method": {"name": "r²SCAN supercell at one k-point, searched from several starting structures in PBEsol, corrected for its size, and set against HSE06's band edges", "program": "VASP 6.6.1, with our DFT code for the band edges and the permittivity, and pydefect 0.10.1 for the correction", "known_error": "Twenty-four acceptors' levels were 0.26 eV from measured ones on average, and mostly too deep; formation energies were 0.5 eV off for Schottky and Frenkel pairs, nearly all in halides, and a like calculation of neutral oxygen vacancies was 0.8 eV off."}, "notes": ["Charges from +1 to −1 were calculated, in a supercell of 80 atoms whose images lie 10.1 Å apart. There, at one mean-value k-point, away from Γ, VASP relaxed ten defect structures with PBEsol, and then, with r²SCAN, the best at each charge that the defect held. A relaxation stops, often at its first step in the second functional, once it is predicted to gain under 4 meV more in the first or 8 meV in the second, and that gain is counted. One that runs out of steps may have up to 50 meV left. The size correction (after Kumagai and Oba) uses a static permittivity of 12.8 to 13.6 by axis.", "Only the nearest neighbours are listed, so longer bonds may be left out.", "The remaining notes are on the crystal's structure and ground state.", "The gap in r²SCAN is typically 20 to 30% too narrow, by our tests."], "caution": "Some of these results are doubtful; see the notes after them.", "values": {"stable_charges": null, "transition_levels": null, "formation_energy_with_fermi_level_at_valence_band_top_eV": null, "formation_energy_with_fermi_level_in_mid_gap_eV": null}, "structure": {"cell": {"a": 8.642, "b": 10.806, "c": 5.269}, "sites": [["Lu", "4a", 0, 0.1023, 0], ["Lu", "8b", 0.192, 0.3947, 0.0486], ["Al", "4a", 0, 0.3049, 0.5818], ["O", "4a", 0, 0.2852, 0.2499], ["O", "4a", 0, 0.4572, 0.7091], ["O", "8b", 0.1553, 0.2367, 0.7508], ["O", "8b", 0.1609, 0.0178, 0.2749]], "relaxed_in": "r²SCAN", "starting_structure": "a calculated one from the Materials Project"}, "ground_state": {"method": "r²SCAN", "program": "our DFT code", "energy_above_hull_meV_per_atom": 30, "magnetic_order": "none"}, "notes_on_the_results": {"notes": ["The band edges are HSE06's, by our DFT code, 5.8 eV apart. Aligned by the mean electrostatic potential, HSE06's valence-band top lies 0.89 eV below r²SCAN's, and its conduction-band bottom 0.22 eV above r²SCAN's, whose gap is 4.67 eV with the supercell's settings. Unless it is said below, a deep level stays put while those edges move, so its depth changes by that edge's shift.", "The defect's levels aren't settled, since r²SCAN puts Lu's 4f levels so high that they make much of the valence-band top, and would take a hole that belongs elsewhere.", "What follows is what came out all the same, and none of it is settled. As the Fermi level rises through the gap, the defect's charge goes from 0 to −1. (0/−1) lies 0.78 eV above the valence-band top and 5.01 eV below the conduction-band bottom: its hole traps itself on a pair of O that were 2.73 Å apart. That comes from the closed shell's own orbital, counted from the band edge, which avoids the self-interaction that spreads such a carrier. This level moves with that edge, so HSE06's shift is no part of its depth.", "At a charge of −1, it has 4 O at 1.90 to 1.94 Å, where Al had 4 O at 1.77 Å. At a charge of 0 the defect has the trapped hole. It is shared by two O, which close from 2.73 to 2.29 Å and hold 50% and 34% of its orbital.", "Formation energy, not settled: −0.12 eV with the Fermi level in mid-gap (2.00 eV at the valence-band top and −3.02 eV at the conduction-band bottom), under the conditions of growth that favour the defect most, with chemical potentials, counted from the elements at 0 K, of −4.85 eV for Mg and −6.79 eV for Al, in equilibrium with O₂ gas at 1000 K and 1 bar, solid Lu₂O₃ from the Materials Project, solid Lu₃Al₅O₁₂ from the Materials Project and solid MgO from the Materials Project. Where the energy is below zero, the defect would form until it had moved the Fermi level. These energies put the crystal 30 meV per atom above its competing phases of other formulas, which is within the functional's error, so it is taken as level with them, which narrows the chemical potentials' range or fixes them.", "At a charge of 0 the defect can capture an electron from the conduction-band bottom, which frees 5.01 eV. Its luminescence isn't settled, since its levels aren't, so these numbers are only for information. The atoms then move, by 4.0 amu^½ Å in mass-weighted distance, and give 1.56 eV to phonons, so the emission peaks at 3.45 eV. Of that relaxation, 0.36 eV is the correction for the cell's size, mostly for the ions' polarisation beyond it. The motion and its forces are only those within the cell. By the forces that set off that motion, the phonons' mean energy is 52 meV, and so the Huang–Rhys factor is 30. That makes the band 0.67 eV wide at half its height in the cold, and 0.77 eV at 300 K. The two states' parabolas cross 1.9 eV up, which is the classical barrier to capture without light. Any error in HSE06's gap passes into these energies."]}, "run_times": {"this_property": ["Our DFT code, r²SCAN single point (20 atoms, 48 k-points): 12 s on 4 vCPUs (AMD EPYC).", "Our DFT code, HSE06 single point with band energies (20 atoms, 36 k-points, bands at 1 k-point): 77 s on 16 vCPUs (AMD EPYC).", "Our DFT code, r²SCAN single point with band energies (20 atoms, 90 k-points, bands at 4 k-points): 28 s on 4 vCPUs (AMD EPYC).", "Our DFT code, r²SCAN DFPT Γ-point phonons, permittivity and Born charges with their ground state (20 atoms, 48 k-points, further k-points of its own for the field's response): 64 s on 16 vCPUs (AMD EPYC).", "pydefect, finite-size charge corrections, 18 runs: 2 to 4 s each on 4 vCPUs (AMD EPYC), summing to 57 s.", "Its runs, timed or not, include those on the perfect crystal, and any on an element, but not those behind its hull of competing phases."]}}